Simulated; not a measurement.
{"formula": "Mg3(PO4)2", "space_group": "P2_1/c", "property": "electric field gradients and quadrupole couplings", "method": {"name": "r²SCAN", "program": "dft", "known_error": "In our tests on 74 crystals, 83 quadrupole couplings of various elements lay typically 10% from the measured ones, and within 25% four times in five, though small ones can be far off."}, "notes": ["The gradients are for atoms at rest. Vzz is the tensor's principal value of largest size. A coupling is the size of eQVzz/h, for the isotope's tabulated quadrupole moment Q (Stone, IAEA, INDC(NDS)-0833, 2021). A site's number counts its element's sites in the structure's order.", "The remaining notes are on the crystal's structure and ground state.", "The gap in r²SCAN is typically 20 to 30% too narrow, by our tests."], "structure": {"cell": {"a": 5.899, "b": 4.735, "c": 10.198, "beta": 90.6}, "sites": [["Mg", "2a", 0, 0, 0], ["Mg", "4e", 0.2614, 0.0121, 0.7228], ["P", "4e", 0.2444, 0.5756, 0.903], ["O", "4e", 0.033, 0.7306, 0.8384], ["O", "4e", 0.2249, 0.2454, 0.3957], ["O", "4e", 0.2437, 0.6876, 0.0445], ["O", "4e", 0.442, 0.6911, 0.8231]], "relaxed_in": "r²SCAN", "starting_structure": "a calculated one from the Materials Project"}, "values": {"sites": {"Mg1": {"Vzz_1e21_V_per_m2": 1.29, "asymmetry": 0.42, "Vzz_axis": "at 60° to its shortest bond (to O)", "isotope": "25Mg", "quadrupole_coupling_size_MHz": 6.23, "highest_NQR_line_MHz": 1.81}, "Mg2": {"Vzz_1e21_V_per_m2": 1.08, "asymmetry": 0.37, "Vzz_axis": "at 57° to its shortest bond (to O)", "isotope": "25Mg", "quadrupole_coupling_size_MHz": 5.21, "highest_NQR_line_MHz": 1.52}, "P": {"Vzz_1e21_V_per_m2": 2.59, "asymmetry": 0.11}, "O1": {"Vzz_1e21_V_per_m2": 8.28, "asymmetry": 0.16, "isotope": "17O", "quadrupole_coupling_size_MHz": 5.12, "highest_NQR_line_MHz": 1.53}, "O2": {"Vzz_1e21_V_per_m2": 9.06, "asymmetry": 0.31, "isotope": "17O", "quadrupole_coupling_size_MHz": 5.61, "highest_NQR_line_MHz": 1.65}, "O3": {"Vzz_1e21_V_per_m2": 8.94, "asymmetry": 0.38, "isotope": "17O", "quadrupole_coupling_size_MHz": 5.53, "highest_NQR_line_MHz": 1.62}, "O4": {"Vzz_1e21_V_per_m2": 8.63, "asymmetry": 0.33, "isotope": "17O", "quadrupole_coupling_size_MHz": 5.34, "highest_NQR_line_MHz": 1.57}}}, "ground_state": {"method": "r²SCAN", "program": "dft", "energy_above_hull_meV_per_atom": 0, "magnetic_order": "none"}, "run_times": {"this_property": ["r²SCAN single point with electric field gradients (26 atoms, 128 k-points): 6 s on 16 vCPUs (AMD EPYC)."]}}